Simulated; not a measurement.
{"formula": "LaAl3", "space_group": "P6_3/mmc", "property": "electron–phonon coupling and superconductivity", "method": {"name": "Harmonic phonons and their coupling to the electrons by linear response in r²SCAN, without spin–orbit coupling, and then the isotropic Eliashberg equations, with an assumed μ* of 0.13, the conventional value (arXiv:cond-mat/9604124), which we take at the phonons' root mean square energy", "program": "dft", "known_error": "In our tests on 39 superconductors it gave 0.3 to 5.5 times the measured transition temperature, and typically 1.3 times, on 20 its λ was typically 1.5 times the value inferred from experiment, and a few metals that hardly superconduct, or don't, got transitions of up to 12 K."}, "notes": ["The mesh of phonons stands for a supercell 13 Å wide. The electrons' smearing of 0.4 eV, with which the phonons were calculated, can hide a weak charge-density wave. For the sums over the Fermi surface, the phonons and their coupling were interpolated onto a much denser mesh.", "A transition temperature of zero means that none was found down to 0.1 K."], "caution": "Some of these results are doubtful; see the notes after them.", "values": {"electron_phonon_coupling_lambda": 0.28, "lambda_by_the_element_that_moves": {"La": 0.08, "Al": 0.21}, "three_lowest_branches_share_of_lambda_percent": 17, "most_strongly_coupled_share_of_the_zone_that_gives_half_of_lambda_percent": 41, "superconducting_temperature_K": 0.0, "superconducting_temperature_at_other_mu_star_K": {"0.10": 0, "0.16": 0}, "superconducting_temperature_anisotropic_K": 0.0, "sommerfeld_coefficient_with_phonon_enhancement_mJ_per_K2_per_mol_of_formula_units": 4.3, "states_of_both_spins_at_fermi_level_per_eV_per_atom": 0.36, "plasma_energy_eV": 3.5, "root_mean_square_fermi_speed_1e6_m_per_s": 0.55, "coupling_weighted_logarithmic_mean_phonon_energy_meV": 22, "coupling_weighted_root_mean_square_phonon_energy_meV": 26, "lambda_times_mean_square_phonon_energy_meV2": 190, "phonon_energy_below_which_half_of_lambda_lies_meV": 24, "highest_phonon_energy_meV": 41}, "structure": {"cell": {"a": 6.732, "c": 4.57}, "sites": [["La", "2c", "1/3", "2/3", 0.25], ["Al", "6h", 0.8638, 0.7276, 0.25]], "relaxed_in": "r²SCAN", "starting_structure": "a calculated one from the Materials Project"}, "ground_state": {"method": "r²SCAN", "program": "dft", "energy_above_hull_meV_per_atom": 0, "magnetic_order": "none"}, "notes_on_the_results": {"notes": ["With an eighth of the points on the mesh for the Fermi surface, λ comes out 3% higher. The density of states on the mesh for the Fermi surface is 3% below the converged one, so λ is probably about as much too low. The figure that is given for the states at the Fermi level is the converged one, and not the mesh's. The phonons' own mesh wasn't refined. At q = (0, 0, 0.5) and q = (0.5, 0, 0.5) in the reciprocal axes of the cell that is given, where a distortion would double the primitive cell, the phonons are merely interpolated, so an instability there could be missed.", "The remaining notes are on the crystal's structure and ground state.", "Learned potentials relaxed some other structures of this formula and put them higher, and DFT didn't calculate them, so one may still be lower."]}, "run_times": {"this_property": ["r²SCAN single point, 2 runs (8 atoms): 8 s (704 k-points) and 9 s (80 k-points) on 4 vCPUs (Intel Xeon).", "r²SCAN relaxation, 2 runs (8 atoms): 10 s (704 k-points, 5 steps) and 13 s (288 k-points, 4 steps) on 4 vCPUs (Intel Xeon).", "r²SCAN DFPT electron–phonon coupling with its ground state, Boltzmann resistivity and Eliashberg equations (8 atoms, 324 k-points, 12-point q-mesh, 6,144-point fine k- and q-mesh): 18 min on 16 vCPUs (AMD EPYC).", "Together these used 4.8 vCPU-hours."]}}